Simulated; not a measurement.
{"formula": "Ra3CaPb2O6", "space_group": "P-3m1", "property": "relaxed structure and formation energy", "method": {"name": "r²SCAN", "program": "dft", "known_error": "On oxides and halides in our tests, it missed measured formation enthalpies by 0.07 eV per atom and volumes by 1% on average."}, "notes": ["A learned potential took the relaxation's first steps, and DFT finished it. No distortion of lower symmetry was looked for, except any that an order of spins or orbitals brings, so the crystal may be unstable against one.", "The values with spin–orbit coupling rest on a further run, with no atom moved. All the others leave it out. In our tests on four compounds of Pb, formation energies lay 0.12 eV per atom below measured enthalpies on average without the coupling, and 0.03 below with it.", "The hull is built from a list of measured and predicted phases of these elements, in the same method. Most of those were relaxed by a learned potential and then loosely by DFT, which in a few left the potential's cell as it was.", "Without spin–orbit coupling, which lowers free atoms of Tl, Pb, Bi and Po, the cohesive energy is too high.", "A label such as Ra1 counts that element's sites, in the structure's order.", "The formation energy is relative to bcc Ra, fcc Ca, fcc Pb and O₂ molecules.", "Our list of phases has no other structure of this formula, so none was compared.", "Nearly all the compounds of Ra from which the hull is built are copies of like elements' compounds, so a missing competing phase is likelier than usual.", "Radium has no stable isotope, so this crystal is radioactive.", "The gap in r²SCAN is typically 20 to 30% too narrow, by our tests."], "structure": {"cell": {"a": 6.288, "c": 7.229}, "sites": [["Ra", "1a", 0, 0, 0], ["Ra", "2d", "1/3", "2/3", 0.3831], ["Ca", "1b", 0, 0, 0.5], ["Pb", "2d", "1/3", "2/3", 0.8614], ["O", "6i", 0.1707, 0.8293, 0.6938]], "relaxed_in": "r²SCAN", "before_relaxation": {"source": "a guess, made by putting other elements into another crystal's structure, with its cell estimated from like compounds, by learned potentials and a fit to DFT's volumes", "space_group": "P-3m1", "cell": {"a": 6.354, "c": 7.234}, "sites": [["Ra", "1a", 0, 0, 0], ["Ra", "2d", "1/3", "2/3", 0.3758], ["Ca", "1b", 0, 0, 0.5], ["Pb", "2d", "1/3", "2/3", 0.8601], ["O", "6i", 0.1714, 0.8286, 0.6898]]}}, "values": {"formation_energy_eV_per_atom": -2.305, "energy_above_hull_meV_per_atom": 0, "cohesive_energy_eV_per_atom": 4.73, "band_gap_eV": 2.6, "gap_is_direct": false, "least_direct_gap_eV": 2.88, "density_g_per_cm3": 8.24, "volume_Å3_per_atom": 20.63, "magnetic_order": "none", "formation_energy_with_spin_orbit_eV_per_atom": -2.279, "band_gap_with_spin_orbit_eV": 2.59, "least_direct_gap_with_spin_orbit_eV": 2.75, "dimensions_of_bonding": 3, "is_polar": false, "nearest_neighbours_Å": {"Pb–O": 2.15, "Ca–O": 2.33, "Ra–O": 2.86}, "neighbours": {"Ra1": "6 O at 2.89 Å", "Ra2": "9 O (3 at 2.86 and 6 at 3.19 Å)", "Ca": "6 O at 2.33 Å [CaO₆ octahedron]", "Pb": "3 O at 2.15 Å [PbO₃ trigonal pyramid]", "O": "1 Pb at 2.15 Å, 1 Ca at 2.33 Å and 4 Ra (1 at 2.86, 1 at 2.89 and 2 at 3.19 Å)"}, "shortest_distances_of_other_pairs_Å": {"Ra–Pb": 3.46, "Ra–Ca": 3.61}, "lowest_mixture_of_other_formulas": [{"formula": "Ra3PbO4", "space_group": "C2/m", "share_of_atoms": 0.583, "formation_energy_eV_per_atom": -2.255, "structure_is_by_analogy": true}, {"formula": "RaPb3O4", "space_group": "P-62c", "share_of_atoms": 0.25, "formation_energy_eV_per_atom": -1.654, "structure_is_by_analogy": true}, {"formula": "CaO", "space_group": "Fm-3m", "share_of_atoms": 0.167, "formation_energy_eV_per_atom": -3.219, "structure_is_from": "the Materials Project"}], "energy_above_that_mixture_meV_per_atom": -40}, "notes_on_the_results": {"notes": ["Through its 6 O, Ra1 shares faces with 2 Ca, edges with 6 Ra, and corners with 6 Ra (Ra–O–Ra 178°) and 6 Pb. Through its 9 O, Ra2 shares faces with 3 Ra, 3 Ca and 1 Pb, edges with 3 Ra and 3 Pb, and corners with 9 Ra. Through its 6 O, Ca shares faces with 8 Ra, and corners with 6 Pb. Through its 3 O, Pb shares a face with 1 Ra, edges with 3 Ra, and corners with 3 Ra and 3 Ca.", "The relaxed crystal is itself among the listed phases, one built by analogy with a form of Ba₃CaPb₂O₆.", "No moments survive from a start with parallel spins.", "The band gap is indirect, from a point near k = (0, 0, 0.25) to K. The least direct gap lies at a point near k = (0, 0, 0.35). Here k is in the reciprocal axes of the conventional cell."]}, "run_times": {"relaxation_and_ground_state": ["The learned potential PET-MAD, first guess at the structure, which DFT may not use (12 atoms): 9 s on 4 vCPUs (Intel Xeon).", "r²SCAN single point, 3 runs (12 atoms): from 17 s (36 k-points) to 74 s (4×4×4 k-mesh, spin-polarised) on 4 vCPUs (Intel Xeon), summing to 1.9 min.", "r²SCAN relaxation (12 atoms, 4×4×4 k-mesh, 6 steps): 95 s on 4 vCPUs (Intel Xeon).", "r²SCAN single point with band energies, 4 runs (12 atoms, 4×4×4 k-mesh): from 31 s (bands at 12 k-points) to 42 s (bands at 40 k-points) on 4 vCPUs (Intel Xeon), summing to 2.4 min.", "r²SCAN+SOC single point with band energies (12 atoms, 36 k-points, bands at 10 k-points): 57 s on 16 vCPUs (Intel Xeon).", "Together these used 40 vCPU-minutes."]}}